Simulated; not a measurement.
{"formula": "Ba3Pd2Bi3", "space_group": "Cmcm", "property": "orbital make-up of the electronic states", "method": {"name": "r²SCAN+rVV10, with Löwdin's projections of the states", "program": "our DFT code", "known_error": "In our tests on 61 crystals, our DFT code and VASP agreed within 0.05 eV on a centre and 1 point on a share nine times in ten, but another choice of orbitals often changes a share by 10 to 60% of itself, and typically moves a centre by 0.1 eV, or by 0.3 for an early metal's d and 0.7 for a metal's p."}, "notes": ["Our DFT code projects the states on free atoms' orbitals, made orthogonal by Löwdin's method, and our own script averages over energy, so counts and shares are approximate.", "A shell's centre is the mean energy of the middle 80% of its filled states, over all its element's atoms, and its marks are the means around their 10% and 90% points. Its count includes its share of the bonds, so a formally empty shell has one too.", "Energies are from the Fermi level, and states are counted down to −12 eV, or −17 for Ba 5p, Bi 6s and Bi 6p. A shell may have gaps between its marks, so its centre is a mean and needn't be a level. Weight in a distant band can pull a mark far out, and the centre too.", "Densities of states are of both spins, and are converged to about 5%, except beside narrow peaks and in dips. Those at the Fermi level are averaged over about 0.1 eV, so beside a steep edge they take in its tail.", "The rest of the states lies in shells that aren't named, such as most elements' outer s, or in no orbital, as between the atoms. Most metals' empty p shells aren't projected on, so their neighbours' counts and shares take in part of that weight.", "The empty d shell of Ba is projected on for the shares, and not for the counts.", "The d shell of Ba is wide enough to take in part of the neighbours' states, so its weight at the Fermi level can be too high.", "These states are calculated without spin–orbit coupling, which would split Ba 5p and Bi 6p."], "structure": {"cell": {"a": 4.961, "b": 12.075, "c": 16.75}, "sites": [["Ba", "4c", 0, 0.1246, 0.25], ["Ba", "8f", 0, 0.4121, 0.1096], ["Pd", "8f", 0, 0.2979, 0.5965], ["Bi", "4c", 0, 0.8204, 0.25], ["Bi", "8f", 0, 0.1293, 0.0342]], "relaxed_in": "r²SCAN+rVV10", "starting_structure": "a calculated one from the Alexandria database"}, "values": {"filled_shells": {"Ba 5p": {"electrons_per_atom": 6.0, "centre_eV": -13.69, "lower_mark_eV": -14.0, "upper_mark_eV": -13.1}, "Pd 4d": {"electrons_per_atom": 9.5, "centre_eV": -2.41, "lower_mark_eV": -3.3, "upper_mark_eV": -1.2}, "Bi 6s": {"electrons_per_atom": 1.8, "centre_eV": -10.51, "lower_mark_eV": -11.8, "upper_mark_eV": -8.2}, "Bi 6p": {"electrons_per_atom": 4.1, "centre_eV": -2.08, "lower_mark_eV": -4.1, "upper_mark_eV": -0.4}}, "states_at_the_fermi_level_per_eV_per_atom": 0.35, "mean_states_per_eV_per_atom_in_ranges_from_the_fermi_level": {"−1.5 to 0 eV": 0.79, "−0.3 to 0 eV": 0.58, "0 to 0.3 eV": 0.29, "0 to 1.5 eV": 0.41}, "shares_at_the_fermi_level_percent": {"Bi 6p": 46, "Ba 5d": 26, "Pd 4d": 20, "Bi 6s": 2, "the rest": 6}, "states_at_the_fermi_level_per_eV_per_atom_of_its_element": {"Ba 5d": 0.24, "Pd 4d": 0.28, "Bi 6s": 0.02, "Bi 6p": 0.44}}, "ground_state": {"method": "r²SCAN+rVV10", "program": "our DFT code", "energy_above_hull_meV_per_atom": 32, "magnetic_order": "none"}, "notes_on_the_results": {"notes": ["Within 1.5 eV of the Fermi level the density of states, per eV and atom and averaged over about 0.1 eV, is highest (0.95) at −1.10 eV. Within 1.5 eV of the Fermi level it is lowest (0.19) at +0.40 eV."]}, "run_times": {"this_property": ["Our DFT code, r²SCAN+rVV10 single point with density of states, 2 runs (16 atoms, 192 k-points, 784-point k-mesh for the density of states): 74 s to 1.9 min each on 16 vCPUs.", "Of these, the runs added for the analysis of the shells (methods run: r²SCAN+rVV10) used 30 vCPU-minutes.", "Of these, the runs added for the analysis of the Fermi level (methods run: r²SCAN+rVV10) used 20 vCPU-minutes.", "A calculation may also rest on runs that weren't added for it."]}}